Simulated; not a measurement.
{"series": "Capture at the (+1/0) level of interstitial Au, in several hosts", "what_changes": "the host", "about": "These values are gathered from the members' own records, and the series may have further members that aren't given here. A pair of members is compared in the methods that have both. The methods disagree on it if two put it in opposite orders, each by more than any stated margin, and it's otherwise too close to tell if one is within that margin. Signs are counted likewise. A percentage is null where the mean size is within the margin. Agreement between methods doesn't show that they're right.", "quantities": [{"quantity": "the level above the valence band, in eV", "methods_and_checks": ["DFT, in supercells of 120 to 224 sites, with the screened hybrid HSE06, r²SCAN with 1/ε∞ of exact exchange (DD-r²SCAN), the middle-range hybrid HISS and plain r²SCAN. Each has its own band edges and its own curves, along the line between the two charges' minima. A small v is a vacancy. HSE06's levels passed their lab check, missing 55 measured ones, mostly in Si, Ge and GaN, by 0.13 eV on average (10% of the gap), while HISS's and r²SCAN's failed it. HSE06's differences within a host missed by 0.14 eV, nearly their own mean size, its only three in oxides were about 0.4 eV too shallow, and no gate oxide or silicon nitride was checked."], "members": [{"member": "Au_i in silicon", "note": "0 is never the stable charge. Its own record has further notes.", "DD-r²SCAN": 0.95, "r²SCAN": 0.66}, {"member": "Au_i in monoclinic HfO₂", "note": "0 is never the stable charge.", "HSE06": 4.1, "DD-r²SCAN": 4.54, "HISS": 4.83, "r²SCAN": 3.19}, {"member": "Au_i in β-Si₃N₄", "HSE06": 3.3, "DD-r²SCAN": 3.87, "HISS": 3.94, "r²SCAN": 2.51}, {"member": "Au_i in α-quartz SiO₂", "note": "0 is never the stable charge. Its own record has further notes.", "HSE06": 5.16, "DD-r²SCAN": 6.96, "HISS": 6.05, "r²SCAN": 4.18}]}, {"quantity": "the mean of the two charges' relaxation energies, in eV", "methods_and_checks": ["DFT, in supercells of 120 to 224 sites, with the screened hybrid HSE06, r²SCAN with 1/ε∞ of exact exchange (DD-r²SCAN), the middle-range hybrid HISS and plain r²SCAN. Each has its own band edges and its own curves, along the line between the two charges' minima. A small v is a vacancy. These missed their lab check: 20 in HSE06, mostly in GaN, were too large by 0.17 eV on average (53% of their mean), as an offset and not a factor, though changes within a host were good to 28%."], "members": [{"member": "Au_i in silicon", "note": "0 is never the stable charge. Its own record has further notes. HSE06's, DD-r²SCAN's, HISS's and r²SCAN's rest on an extended curve.", "HSE06": 0.15, "DD-r²SCAN": 0.17, "HISS": 0.16, "r²SCAN": 0.15}, {"member": "Au_i in monoclinic HfO₂", "note": "0 is never the stable charge.", "HSE06": 1.17, "DD-r²SCAN": 1.23, "HISS": 1.28, "r²SCAN": 1.12}, {"member": "Au_i in β-Si₃N₄", "DD-r²SCAN": 0.98, "HISS": 1.01, "r²SCAN": 0.92}, {"member": "Au_i in α-quartz SiO₂", "note": "0 is never the stable charge. Its own record has further notes.", "HSE06": 1.85, "DD-r²SCAN": 1.94, "HISS": 1.96, "r²SCAN": 1.8}]}, {"quantity": "the classical barrier to capturing an electron, in eV, where the level is in the gap and the curves give one under 2.5", "methods_and_checks": ["DFT, in supercells of 120 to 224 sites, with the screened hybrid HSE06, r²SCAN with 1/ε∞ of exact exchange (DD-r²SCAN), the middle-range hybrid HISS and plain r²SCAN. Each has its own band edges and its own curves, along the line between the two charges' minima. A small v is a vacancy. These missed their lab check: half of 16 in HSE06 were 0.12 to 2.3 eV where the measured activation energy is under 0.09, so a high one doesn't show that the real capture is slow."], "members": [{"member": "Au_i in silicon", "note": "0 is never the stable charge. Its own record has further notes. HSE06's, DD-r²SCAN's, HISS's and r²SCAN's rest on an extended curve.", "HSE06": 0.0, "DD-r²SCAN": 0.02, "HISS": 0.0, "r²SCAN": 0.0}, {"member": "Au_i in monoclinic HfO₂", "note": "0 is never the stable charge. HSE06's, DD-r²SCAN's, HISS's and r²SCAN's rest on an extended curve.", "HSE06": 0.05, "HISS": 0.04, "r²SCAN": 0.02}, {"member": "Au_i in β-Si₃N₄", "note": "DD-r²SCAN's rests on an extended curve."}, {"member": "Au_i in α-quartz SiO₂", "note": "0 is never the stable charge. Its own record has further notes. HSE06's, DD-r²SCAN's, HISS's and r²SCAN's rest on an extended curve.", "r²SCAN": 0.04}]}, {"quantity": "the classical barrier to capturing a hole, in eV, where the level is in the gap and the curves give one under 2.5", "methods_and_checks": ["DFT, in supercells of 120 to 224 sites, with the screened hybrid HSE06, r²SCAN with 1/ε∞ of exact exchange (DD-r²SCAN), the middle-range hybrid HISS and plain r²SCAN. Each has its own band edges and its own curves, along the line between the two charges' minima. A small v is a vacancy. These missed their lab check: half of 16 in HSE06 were 0.12 to 2.3 eV where the measured activation energy is under 0.09, so a high one doesn't show that the real capture is slow."], "members": [{"member": "Au_i in silicon", "note": "0 is never the stable charge. Its own record has further notes. HSE06's is not found, as the level stops moving."}, {"member": "Au_i in monoclinic HfO₂", "note": "0 is never the stable charge."}, {"member": "Au_i in β-Si₃N₄"}, {"member": "Au_i in α-quartz SiO₂", "note": "0 is never the stable charge. Its own record has further notes. HSE06's is over 2.5."}]}]}